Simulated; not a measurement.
{"formula": "FePt12Al3", "space_group": "P4/mmm", "property": "altermagnetism and spin splitting", "method": {"name": "r²SCAN", "program": "dft", "known_error": "Its classing of a given order agreed with a second analysis for all 137 antiferromagnets in our tests, so it is as sure as the calculated order and structure."}, "notes": ["In the calculated order, spins are opposed in half of the Fe–Fe pairs at 3.89 Å and in all at 5.50 Å. The real crystal's pattern can be another.", "The values leave out spin–orbit coupling.", "The remaining notes are on the crystal's structure and ground state.", "r²SCAN puts the magnetic metals Cr, Fe and Co too low in energy beside many of their compounds, so one that has been made can seem unstable, most of all where that element is among its competing phases.", "r²SCAN can give a metal moments that are too large, or that the real one lacks, and can choose the wrong order."], "values": {"is_altermagnet": false, "largest_spin_moment_within_a_sphere_μB": 3.62}, "structure": {"cell": {"a": 3.888, "c": 15.554}, "sites": [["Fe", "1a", 0, 0, 0], ["Pt", "1c", 0.5, 0.5, 0], ["Pt", "1d", 0.5, 0.5, 0.5], ["Pt", "2h", 0.5, 0.5, 0.25], ["Pt", "4i", 0, 0.5, 0.1249], ["Pt", "4i", 0, 0.5, 0.3749], ["Al", "1b", 0, 0, 0.5], ["Al", "2g", 0, 0, 0.2506]], "relaxed_in": "r²SCAN", "starting_structure": "a calculated one from the Alexandria database"}, "ground_state": {"method": "r²SCAN", "program": "dft", "energy_above_hull_meV_per_atom": 12, "magnetic_order": "antiferromagnetic"}, "notes_on_the_results": {"notes": ["It isn't an altermagnet, since a translation takes one spin's atoms to the other's, which makes the two spins' bands the same at every k-point. None of the orders that were searched is one."]}}